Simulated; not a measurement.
{"formula": "PdSnS", "space_group": "P2_13", "property": "piezoelectric response", "method": {"name": "r²SCAN, from the Berry phases and stresses of strained cells, the Born charges and the vibrations at Γ, at 0 K", "program": "dft", "known_error": "In our tests of r²SCAN on three crystals like wurtzite, d₃₃ was 2 to 20% from the measured one, and a soft crystal's coefficients, or those whose electrons' and atoms' parts largely cancel, can be much further off."}, "notes": ["The coefficients are the independent ones of one domain, in Voigt's notation, with x along a and y in the plane of a and b. e is for a held strain, and d for a free crystal. Both change sign in the inverted crystal.", "The values leave out spin–orbit coupling."], "caution": "Some of these results are doubtful; see the notes after them.", "structure": {"cell": {"a": 6.172}, "sites": [["Pd", "4a", 0.0109, 0.0109, 0.0109], ["Sn", "4a", 0.3845, 0.3845, 0.3845], ["S", "4a", 0.6215, 0.6215, 0.6215]], "relaxed_in": "r²SCAN", "starting_structure": "a calculated one, made by putting other elements into a structure from the Materials Project or the Crystallography Open Database and relaxing it with the learned potential PET-OMat"}, "values": {"largest_longitudinal_e_C_per_m2": 0.07, "largest_longitudinal_d_pC_per_N": 0.8, "largest_shear_d_pC_per_N": 1.4, "size_of_hydrostatic_d_pC_per_N": 0.0, "largest_longitudinal_g_mV_m_per_N": 2.3, "largest_thickness_coupling_k2_percent": 0.0, "largest_shear_thickness_coupling_k2_percent": 0.0, "largest_clamped_film_e31f_C_per_m2": 0.08, "largest_harvesting_figure_GPa": 0.02, "e_C_per_m2": {"e14": -0.06}, "d_pC_per_N": {"d14": -1.4}, "elastic_constants_GPa": {"C11": 184, "C12": 63.7, "C44": 43.4}}, "ground_state": {"method": "r²SCAN", "program": "dft", "energy_above_hull_meV_per_atom": 0, "magnetic_order": "none"}, "notes_on_the_results": {"notes": ["The longitudinal e is largest in size along [111], at −0.07 C/m². Of that, +0.25 comes from the electrons with the atoms held, and −0.32 from the atoms' shifts, to which the vibration at 173 cm⁻¹ (48% Pd, 40% Sn and 12% S, by kinetic energy) gives −0.49.", "A plate's most nearly longitudinal thickness vibration has a coupling k² of under 0.1%, however the plate is cut. A shear thickness vibration's k² is under 0.1% in any cut.", "In a film that its substrate holds in the plane, the transverse coefficient e₃₁,f, which is the charge on its faces for a stretch in the plane, is up to 0.08 C/m² in size, with the film's normal along (x, y, z) = (0.42, 0.42, 0.80). With that normal, e₃₁,f is +0.08 C/m² for a stretch along (x, y, z) = (0.71, −0.71, 0.00), against +0.03 for one across that. Of the +0.08, −0.28 comes from the electrons with the atoms held, and +0.36 from the atoms' shifts, to which the vibration at 173 cm⁻¹ (48% Pd, 40% Sn and 12% S, by kinetic energy) gives +0.55. The harvesting figure e₃₁,f²/ε is under 0.1 GPa.", "In size, the largest longitudinal d is 0.8 pC/N, along [111]. The largest voltage coefficient g of a plate with electrodes on its faces, which is d over the free crystal's permittivity, both along its normal, is 2.3 mV m/N, along [111]. The largest shear coefficient of any cut is 1.4 pC/N in size, with the field along [001], and the shear in the plane normal to the field. The crystal isn't polar, so an equal pressure on all sides gives no polarisation.", "No total e here reaches 0.1 C/m², and two programs' values can differ by 0.02 C/m², so e and the figures that follow from it are rough.", "The remaining notes are on the crystal's structure and ground state.", "Learned potentials relaxed some other structures of this formula and put them higher, and DFT didn't calculate them, so one may still be lower.", "In r²SCAN, a gap as narrow as this crystal's is often half the real one, or less."]}, "run_times": {"this_property": ["r²SCAN DFPT Γ-point phonons, permittivity and Born charges with their ground state (12 atoms, 250 k-points, 686-point k-mesh for the density and further k-points of its own for the field's response): 9 s on one H100 GPU.", "r²SCAN single point with Berry-phase polarisation (12 atoms, 8×8×8 k-mesh): 40 s on 4 vCPUs (Intel Xeon).", "r²SCAN single point with Berry-phase polarisation, 2 runs (12 atoms, 8×8×8 k-mesh): 27 to 33 s each on 16 vCPUs (AMD EPYC).", "Together these used 19 vCPU-minutes and 9 s of an H100."]}}